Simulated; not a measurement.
{"formula": "Cs2Li2ZrTe4", "space_group": "C222", "property": "orbital make-up of the electronic states", "method": {"name": "r²SCAN+rVV10, with Löwdin's projections of the states", "program": "our DFT code", "known_error": "In our tests on 61 crystals, our DFT code and VASP agreed within 0.05 eV on a centre and 1 point on a share nine times in ten, but another choice of orbitals often changes a share by 10 to 60% of itself, and typically moves a centre by 0.1 eV, or by 0.3 for an early metal's d and 0.7 for a metal's p."}, "notes": ["Our DFT code projects the states on free atoms' orbitals, made orthogonal by Löwdin's method, and our own script averages over energy, so counts and shares are approximate.", "A shell's centre is the mean energy of the middle 80% of its filled states, over all its element's atoms, and its marks are the means around their 10% and 90% points. Its count includes its share of the bonds, so a formally empty shell has one too.", "Energies are from the valence-band top, and states are counted down to −17 eV. A shell may have gaps between its marks, so its centre is a mean and needn't be a level. Weight in a distant band can pull a mark far out, and the centre too.", "The shares of the highest filled and the lowest empty state are means over any states that are degenerate with them. Those within 0.3 eV can differ, since a flatter band nearby can outweigh that state.", "The rest of the states lies in shells that aren't named, such as most elements' outer s, or in no orbital, as between the atoms. Most metals' empty p shells aren't projected on, so their neighbours' counts and shares take in part of that weight.", "The empty d shell of Cs isn't projected on, so the other atoms' shares take in part of that weight.", "These states are calculated without spin–orbit coupling, which would split Cs 5p and Te 5p.", "The remaining notes are on the crystal's structure and ground state.", "The gap in r²SCAN+rVV10 is typically 20 to 30% too narrow, by our tests."], "values": {"filled_shells": {"Cs 5p": {"electrons_per_atom": 6.0, "centre_eV": -8.48, "lower_mark_eV": -8.6, "upper_mark_eV": -8.4}, "Zr 4d": {"electrons_per_atom": 2.9, "centre_eV": null, "lower_mark_eV": null, "upper_mark_eV": -1.2}, "Te 5s": {"electrons_per_atom": 1.8, "centre_eV": -10.09, "lower_mark_eV": -10.4, "upper_mark_eV": -9.2}, "Te 5p": {"electrons_per_atom": 4.9, "centre_eV": -1.55, "lower_mark_eV": -2.5, "upper_mark_eV": -0.6}}, "shares_within_0.3_eV_of_the_valence_band_top_percent": {"Te 5p": 96, "Zr 4d": 2, "the rest": 2}, "shares_within_0.3_eV_of_the_conduction_band_bottom_percent": {"Zr 4d": 67, "Te 5p": 18, "Te 5s": 1, "the rest": 14}, "shares_of_the_highest_filled_state_percent": {"Te 5p": 98, "Zr 4d": 1, "the rest": 1}, "shares_of_the_lowest_empty_state_percent": {"Zr 4d": 67, "Te 5p": 13, "Te 5s": 1, "the rest": 19}}, "structure": {"cell": {"a": 6.704, "b": 14.946, "c": 6.697}, "sites": [["Cs", "4k", 0.25, 0.25, 0.2623], ["Li", "2a", 0, 0, 0], ["Li", "2c", 0.5, 0, 0.5], ["Zr", "2b", 0, 0.5, 0], ["Te", "8l", 0.2404, 0.398, 0.761]], "relaxed_in": "r²SCAN+rVV10", "starting_structure": "a calculated one, made by putting other elements into a structure from the Materials Project or the Crystallography Open Database and relaxing it with the learned potential PET-OMat"}, "ground_state": {"method": "r²SCAN+rVV10", "program": "our DFT code", "energy_above_hull_meV_per_atom": 0, "magnetic_order": "none"}, "notes_on_the_results": {"notes": ["Part of Zr 4d lies far down, among the s bands, which pull its lower mark down to −5.7 eV, and can pull its centre too, which comes out at −1.78 eV, so neither is given as a value.", "The highest energy at which Cs 5p holds most of the states is −8.34 eV, and the next band begins 5.55 eV above that."]}, "run_times": {"this_property": ["Our DFT code, r²SCAN+rVV10 single point with density of states (9 atoms, 4×4×4 k-mesh, 9×9×9 k-mesh for the density of states): 66 s on 16 vCPUs (Intel Xeon)."]}}